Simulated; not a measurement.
{"formula": "Ag2CuPO4", "space_group": "P1", "property": "Seebeck coefficient against doping and temperature", "of": {"carriers": "electrons"}, "method": {"name": "Boltzmann equation at a constant relaxation time, on r²SCAN's bands with spin–orbit coupling", "program": "The DFT code and BoltzTraP2 26.3.1", "known_error": "In our tests on 18 doped crystals with gaps under 1 eV in r²SCAN, it missed 76 measured coefficients by 24 μV/K in the median, and nine in ten by under 100."}, "notes": ["BoltzTraP2 interpolated the bands from 591 k-points that symmetry leaves distinct, and misses further points near the edges by about 1 meV.", "Each mass is that of one parabolic band with as many electrons and the same conductivity or Seebeck coefficient. Those are of the electrons alone, and count the undoped crystal's own among them.", "The values without an axis are for grains of all orientations side by side. In so low a symmetry the axes are the conductivity's principal ones, which are found anew at each doping and temperature.", "While one sign of carrier conducts, the coefficient depends on how the relaxation time changes with energy, and not on its length. The second set of values has scattering in proportion to the density of states, which in doped crystals missed measurements by more, nearly always falling short, and sometimes had the wrong sign.", "The highest power factor is sought among the dopings of 10¹⁷ to 10²¹ per cm³ that give the coefficient the carriers' own sign, and leave the Fermi level within 0.5 eV of the gap.", "Doping only moves the Fermi level in the static crystal's bands, which is crude at 10²¹ per cm³. Phonon drag and polarons are left out, and whether the crystal can be so doped or so heated isn't calculated.", "The remaining notes are on the crystal's structure and ground state.", "r²SCAN binds monovalent Cu in oxides too weakly against divalent Cu and the metal, by about 0.1 eV for each Cu atom in our test against measurement. So it makes Cu₂O unstable against CuO and Cu, though the real one is stable.", "r²SCAN puts Cu's and Ag's filled d levels too high, so such a compound's gap is typically 0.8 to 1.5 eV too narrow, and can close."], "caution": "Some of these results are doubtful; see the notes after them.", "values": {"net_doping_per_cm3": [1e+18, 1e+19, 1e+20, 1e+21], "seebeck_coefficient_microvolt_per_K": {"300 K": [-507, -311, -130, -27], "600 K": [-535, -391, -200, -54], "900 K": [-307, -368, -242, -78]}, "seebeck_coefficient_with_scattering_by_density_of_states_microvolt_per_K": {"300 K": [-468, -274, -105, -19], "600 K": [-539, -358, -171, -38], "900 K": [-421, -379, -213, -56]}, "seebeck_coefficient_by_axis_microvolt_per_K": {"best conducting": {"300 K": [-503, -307, -125, -25], "600 K": [-537, -385, -194, -49], "900 K": [-319, -369, -235, -72]}, "second": {"300 K": [-510, -314, -133, -29], "600 K": [-522, -396, -204, -57], "900 K": [-268, -354, -248, -82]}, "third": {"300 K": [-520, -323, -140, -31], "600 K": [-547, -406, -213, -60], "900 K": [-328, -385, -257, -87]}}, "conductivity_over_relaxation_time_1e18_per_ohm_m_s": {"300 K": [0.031, 0.31, 3.2, 34], "600 K": [0.038, 0.32, 3.3, 33], "900 K": [0.25, 0.44, 3.3, 33]}, "conductivity_over_relaxation_time_by_axis_1e18_per_ohm_m_s": {"best conducting": {"300 K": [0.058, 0.58, 5.7, 53], "600 K": [0.066, 0.57, 5.7, 52], "900 K": [0.42, 0.74, 5.6, 52]}, "second": {"300 K": [0.023, 0.23, 2.4, 28], "600 K": [0.029, 0.24, 2.5, 27], "900 K": [0.21, 0.34, 2.6, 27]}, "third": {"300 K": [0.014, 0.14, 1.5, 21], "600 K": [0.018, 0.16, 1.6, 21], "900 K": [0.13, 0.23, 1.8, 21]}}, "undoped_seebeck_coefficient_microvolt_per_K": {"600 K": -372, "900 K": -289}, "undoped_seebeck_coefficient_with_scattering_by_density_of_states_microvolt_per_K": {"600 K": -592, "900 K": -424}, "undoped_seebeck_coefficient_by_axis_microvolt_per_K": {"best conducting": {"600 K": -399, "900 K": -303}, "second": {"600 K": -309, "900 K": -248}, "third": {"600 K": -376, "900 K": -311}}, "undoped_conductivity_over_relaxation_time_1e18_per_ohm_m_s": {"600 K": 0.016, "900 K": 0.24}, "undoped_conductivity_over_relaxation_time_by_axis_1e18_per_ohm_m_s": {"best conducting": {"600 K": 0.027, "900 K": 0.4}, "second": {"600 K": 0.013, "900 K": 0.2}, "third": {"600 K": 0.0078, "900 K": 0.12}}, "undoped_carriers_of_each_sign_per_cm3": {"600 K": 4e+17, "900 K": 6.1e+18}, "fermi_level_above_the_conduction_band_bottom_eV": {"300 K": [-0.09, -0.03, 0.06, 0.37], "600 K": [-0.22, -0.11, 0.03, 0.36], "900 K": [-0.24, -0.18, -0.01, 0.35]}, "conductivity_mass_in_electron_masses": {"300 K": [0.9, 0.9, 0.88, 0.84], "600 K": [0.88, 0.87, 0.87, 0.84], "900 K": [0.86, 0.86, 0.86, 0.85]}, "seebeck_mass_in_electron_masses": {"300 K": [1.1, 1.1, 1.1, 0.91], "600 K": [1.1, 1.1, 1.0, 0.9], "900 K": [1.0, 1.0, 0.99, 0.9]}, "highest_power_factor_over_relaxation_time_1e10_W_per_m_K2_s": {"300 K": 5.4, "600 K": 14, "900 K": 24}, "doping_at_that_power_factor_per_cm3": {"300 K": 9e+19, "600 K": 2e+20, "900 K": 4e+20}, "seebeck_coefficient_at_that_power_factor_microvolt_per_K": {"300 K": -138, "600 K": -141, "900 K": -144}, "gap_of_these_bands_eV": 0.65}, "structure": {"cell": {"a": 4.943, "b": 4.941, "c": 5.217, "alpha": 63.92, "beta": 63.77, "gamma": 84.57}, "sites": [["Ag", "1a", 0, 0, 0], ["Ag", "1a", 0.2493, 0.817, 0.4754], ["Cu", "1a", 0.3914, 0.6081, 0.032], ["P", "1a", 0.6972, 0.2441, 0.5153], ["O", "1a", 0.0062, 0.4254, 0.3734], ["O", "1a", 0.4409, 0.3694, 0.7192], ["O", "1a", 0.6313, 0.2416, 0.2531], ["O", "1a", 0.7284, 0.9109, 0.7309]], "relaxed_in": "r²SCAN", "starting_structure": "a calculated one from the Alexandria database"}, "ground_state": {"method": "r²SCAN", "program": "dft", "energy_above_hull_meV_per_atom": 67, "magnetic_order": "none"}, "notes_on_the_results": {"notes": ["The undoped crystal's own electrons and holes change the coefficient by 10 μV/K or more up to 10¹⁸ per cm³ at 600 K and up to 10¹⁹ at 900 K, and the second set's often at heavier doping and lower temperature too. Those values hang on the gap, and on giving electrons and holes the same relaxation time. r²SCAN usually makes a gap too narrow. HSE06 gives these bands a gap of 1.60 eV.", "The bands have a gap of 0.65 eV, against a gap of 0.68 eV without spin–orbit coupling.", "Within 0.3 eV of their bottom, the conduction bands have minima at Γ (one valley).", "The undoped values hang on the gap, and the coefficient above all on the assumption that electrons and holes have the same relaxation time. At 300 K the gap is too wide for the sums to give them."]}, "run_times": {"this_property": ["r²SCAN+SOC single point with band energies, 3 runs (8 atoms, 180 k-points): from 21 s (bands at 133 k-points) to 43 s (bands at 301 k-points) on 16 vCPUs (AMD EPYC), summing to 99 s.", "BoltzTraP2, band interpolation and Boltzmann transport (8 atoms, 12 bands, 591 irreducible k-points): 15 s on 4 vCPUs (Intel Xeon).", "BoltzTraP2, band interpolation and search for valleys (8 atoms, 12 bands, 591 irreducible k-points): 8 s on 4 vCPUs (Intel Xeon).", "Together these used 28 vCPU-minutes."]}}